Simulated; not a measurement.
{"formula": "C26H36N2O6P2", "space_group": "P-1", "property": "band gap", "method": {"name": "HSE06, without phonons or spin–orbit coupling, but for the values that name the coupling", "program": "dft", "known_error": "In our tests on crystals of molecules or rare-gas atoms, HSE06's gap was 2 to 4.6 eV narrower than our G₀W₀'s and 3.8 narrower than one measured band gap, though 0.3 above one edge of absorption."}, "notes": ["HSE06's band edges were sought on its k-mesh, at points where the ground state's bands lie at or near their edges, and where its own levels pointed to a narrower gap. So a place that symmetry doesn't fix is usually taken from those bands, and is only rough.", "Coordinates of k are in the reciprocal axes of the conventional cell."], "structure": {"cell": {"a": 6.182, "b": 10.415, "c": 11.441, "alpha": 64.72, "beta": 87.22, "gamma": 72.57}, "sites": [["C", "2i", 0.01, 0.1908, 0.2255], ["C", "2i", 0.0565, 0.1412, 0.1291], ["C", "2i", 0.1104, 0.0969, 0.3514], ["C", "2i", 0.1464, 0.4197, 0.6596], ["C", "2i", 0.2004, 0.2176, 0.5937], ["C", "2i", 0.2033, 0.9992, 0.1579], ["C", "2i", 0.2424, 0.1548, 0.83], ["C", "2i", 0.256, 0.9542, 0.3807], ["C", "2i", 0.2822, 0.2573, 0.6941], ["C", "2i", 0.3039, 0.9047, 0.2838], ["C", "2i", 0.3395, 0.4524, 0.0927], ["C", "2i", 0.4471, 0.3687, 0.013], ["C", "2i", 0.4638, 0.7513, 0.3164], ["H", "2i", -0.0351, 0.434, 0.6668], ["H", "2i", -0.022, 0.2127, 0.0307], ["H", "2i", 0.0163, 0.2383, 0.5932], ["H", "2i", 0.1044, 0.6985, 0.7964], ["H", "2i", 0.0722, 0.1344, 0.427], ["H", "2i", 0.0599, 0.1747, 0.8386], ["H", "2i", 0.1726, 0.492, 0.5608], ["H", "2i", 0.1738, 0.533, 0.0435], ["H", "2i", 0.2374, 0.9603, 0.0829], ["H", "2i", 0.2413, 0.2826, 0.4965], ["H", "2i", 0.2785, 0.0991, 0.6189], ["H", "2i", 0.3153, 0.1727, 0.9046], ["H", "2i", 0.319, 0.038, 0.8489], ["H", "2i", 0.3304, 0.8794, 0.4795], ["H", "2i", 0.3117, 0.3748, 0.1882], ["H", "2i", 0.3255, 0.323, 0.9913], ["H", "2i", 0.4023, 0.7242, 0.9309], ["H", "2i", 0.4457, 0.6754, 0.4157], ["P", "2i", 0.4704, 0.466, 0.7533], ["O", "2i", 0.2109, 0.4721, 0.7478], ["O", "2i", 0.397, 0.6999, 0.2269], ["O", "2i", 0.4663, 0.4183, 0.3589], ["N", "2i", 0.4896, 0.5299, 0.1088]], "relaxed_in": "r²SCAN+rVV10", "starting_structure": "a measured one from the Crystallography Open Database"}, "values": {"band_gap_eV": 5.56, "gap_type": "indirect", "valence_top_at": "zone-boundary point k = (0.5, 0.5, 0)", "conduction_bottom_at": "near k = (−0.41, 0.07, 0.1)", "least_direct_gap_eV": 5.6, "least_direct_gap_at": "zone-boundary point k = (0.5, 0.5, 0)", "band_gap_with_spin_orbit_eV": 5.56}, "ground_state": {"method": "r²SCAN+rVV10", "program": "dft", "energy_above_hull_meV_per_atom": 155, "band_gap_eV": 4.56, "magnetic_order": "none"}, "notes_on_the_results": {"notes": ["Spin–orbit coupling doesn't change the gap in r²SCAN on this structure, and so is taken not to change HSE06's.", "The remaining notes are on the crystal's structure and ground state.", "Its volume ends 6% smaller than in the measured structure from which it began. The calculation leaves out thermal and zero-point expansion."]}, "run_times": {"this_property": ["HSE06 single point with band energies (72 atoms, 12 k-points, bands at 8 k-points): 23 s on 32 vCPUs (AMD EPYC).", "r²SCAN single point, 2 runs (72 atoms): 10 s (24 k-points) and 27 s (72 k-points) on 16 vCPUs (Intel Xeon).", "r²SCAN single point with band energies, 3 runs (72 atoms, 24 k-points): from 13 s (bands at 37 k-points) to 32 s (bands at 82 k-points) on 16 vCPUs (AMD EPYC), summing to 58 s.", "r²SCAN+SOC single point with band energies (72 atoms, 24 k-points, with a search for the band edges over many further k-points): 33 s on 16 vCPUs (AMD EPYC).", "Together these used 46 vCPU-minutes.", "Of these, the runs added for a study of the band edges with spin–orbit coupling (methods run: r²SCAN, r²SCAN+SOC) used 34 vCPU-minutes.", "A calculation may also rest on runs that weren't added for it."]}}